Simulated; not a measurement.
{"formula": "Pb2ZnO2Cl2", "space_group": "C2/m", "property": "spin–orbit splittings at the band edges", "method": {"name": "r²SCAN with spin–orbit coupling", "program": "dft", "known_error": "In our tests on 11 semiconductors with no atom heavier than tellurium, r²SCAN's split-off energies were typically 5% under the measured ones (in Carrier and Wei, arXiv:cond-mat/0403409), while its gaps are usually too narrow, and its spin splittings have had only one test against measurement (Sakano et al., arXiv:1205.3005)."}, "notes": ["The bands, and so the gap, were made self-consistent with spin–orbit coupling, with no atom moved.", "The crystal has an inversion, which with time reversal keeps every level twofold, so no band's spins are split.", "Coordinates of k are in the reciprocal axes of the conventional cell.", "The remaining notes are on the crystal's structure and ground state.", "The gap in r²SCAN+rVV10 is typically 20 to 30% too narrow, by our tests.", "With spin–orbit coupling a gap in r²SCAN+rVV10 is usually too narrow, so it needn't be nearer the real one than the gap without."], "structure": {"cell": {"a": 11.461, "b": 3.786, "c": 7.493, "beta": 121.8}, "sites": [["Pb", "4i", 0.1871, 0, 0.7551], ["Zn", "2a", 0, 0, 0], ["O", "4i", 0.1821, 0, 0.063], ["Cl", "4i", 0.4378, 0, 0.7089]], "relaxed_in": "r²SCAN+rVV10", "starting_structure": "a calculated one, made by putting other elements into a structure from the Materials Project or the Crystallography Open Database and relaxing it with the learned potential PET-OMat"}, "values": {"r²SCAN_gap_without_the_coupling_eV": 2.95, "r²SCAN_gap_with_the_coupling_eV": 2.74, "valence_top_at": "zone-boundary point k = (1, 0, 0)", "conduction_bottom_at": "near k = (1.06, 0, −0.31)", "valence_spin_splitting_meV": 0, "valence_spin_splitting_coefficient_α_eV_Å": 0, "conduction_spin_splitting_meV": 0, "conduction_spin_splitting_coefficient_α_eV_Å": 0}, "ground_state": {"method": "r²SCAN+rVV10", "program": "dft", "energy_above_hull_meV_per_atom": 6, "magnetic_order": "none"}, "notes_on_the_results": {"notes": ["Without the coupling, neither edge is a threefold level that lies clear of the other bands, so no split-off energy is given."]}, "run_times": {"this_property": ["r²SCAN single point, 2 runs (7 atoms): 6 s (60 k-points) and 20 s (288 k-points) on 4 vCPUs.", "r²SCAN single point with band energies, 3 runs (7 atoms, 60 k-points): from 5 s (bands at 10 k-points) to 10 s (bands at 150 k-points) on 4 vCPUs (AMD EPYC), summing to 21 s.", "r²SCAN+SOC single point with band energies (7 atoms, 60 k-points, with a search for the band edges over many further k-points): 7 s on 16 vCPUs (Intel Xeon).", "Together these used 5.0 vCPU-minutes."]}}